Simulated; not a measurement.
{"formula": "Sr2BiVO6", "space_group": "Cmc2_1", "property": "infrared spectrum", "method": {"name": "r²SCAN, from the harmonic vibrations at Γ and the Born charges", "program": "dft", "known_error": "In our tests of r²SCAN on 200 measured infrared and Raman lines of 41 crystals, half of the frequencies were within 1.6% and nine in ten within 7%, soft ones worst, but no intensity was compared with a measurement."}, "notes": ["By symmetry, the optical modes are 13A2, seen in Raman spectra alone; and 16A1 + 12B1 + 16B2, seen in both Raman and infrared spectra.", "Only a few kinds of bond are examined in naming a mode's motion, so it may also stretch others.", "The lines are at their harmonic, transverse frequencies. Stability away from Γ wasn't calculated. Intensities are areas, averaged over directions and for a mole of the formula as it's written. A relative one has the largest as 100, and is null where symmetry forbids the line. Brackets give the direction of the field that is absorbed. Only the main shares of the kinetic energy are given.", "r²SCAN can greatly overstate the polar distortion of a salt of Pb or Bi, and the frequencies and the static permittivity may then be well off.", "The values leave out spin–orbit coupling.", "The remaining notes are on the crystal's structure and ground state.", "With spin–orbit coupling a gap in r²SCAN is usually too narrow, so it needn't be nearer the real one than the gap without."], "caution": "Some of these results are doubtful; see the notes after them.", "values": {"infrared_active_lines": 44, "strongest_line_cm-1": 804, "its_intensity_km_per_mol": 1154, "total_intensity_km_per_mol": 6657, "highest_polar_longitudinal_frequency_cm-1": 875, "lines": [{"frequency_cm-1": 66, "symmetry": "A2", "relative_intensity": null, "raman_active": true, "kinetic_energy": "Bi 49%, Sr 36%"}, {"frequency_cm-1": 70, "symmetry": "A1 (∥ c)", "relative_intensity": 2, "raman_active": true, "kinetic_energy": "Bi 52%, O 20%, Sr 17%"}, {"frequency_cm-1": 83, "symmetry": "B1 (∥ a)", "relative_intensity": 0, "raman_active": true, "kinetic_energy": "Sr 46%, Bi 25%, O 20%"}, {"frequency_cm-1": 83, "symmetry": "B2 (∥ b)", "relative_intensity": 0, "raman_active": true, "kinetic_energy": "Sr 46%, Bi 42%"}, {"frequency_cm-1": 90, "symmetry": "A2", "relative_intensity": null, "raman_active": true, "kinetic_energy": "Sr 51%, O 33%, Bi 16%"}, {"frequency_cm-1": 97, "symmetry": "B1 (∥ a)", "relative_intensity": 0, "raman_active": true, "kinetic_energy": "Sr 78%, O 20%"}, {"frequency_cm-1": 100, "symmetry": "B2 (∥ b)", "relative_intensity": 9, "raman_active": true, "kinetic_energy": "O 34%, Sr 30%, V 24%", "motion": "shifts VO₄ groups"}, {"frequency_cm-1": 114, "symmetry": "A2", "relative_intensity": null, "raman_active": true, "kinetic_energy": "Sr 39%, Bi 31%, O 22%"}, {"frequency_cm-1": 118, "symmetry": "A1 (∥ c)", "relative_intensity": 0, "raman_active": true, "kinetic_energy": "Sr 67%, V 17%"}, {"frequency_cm-1": 125, "symmetry": "B1 (∥ a)", "relative_intensity": 4, "raman_active": true, "kinetic_energy": "Sr 45%, O 39%"}, {"frequency_cm-1": 129, "symmetry": "A1 (∥ c)", "relative_intensity": 2, "raman_active": true, "kinetic_energy": "Bi 45%, Sr 30%, O 20%"}, {"frequency_cm-1": 130, "symmetry": "A2", "relative_intensity": null, "raman_active": true, "kinetic_energy": "O 58%, Sr 34%"}, {"frequency_cm-1": 132, "symmetry": "A1 (∥ c)", "relative_intensity": 7, "raman_active": true, "kinetic_energy": "O 46%, Sr 26%, Bi 23%"}, {"frequency_cm-1": 134, "symmetry": "B2 (∥ b)", "relative_intensity": 6, "raman_active": true, "kinetic_energy": "Sr 46%, Bi 24%, O 19%"}, {"frequency_cm-1": 136, "symmetry": "A2", "relative_intensity": null, "raman_active": true, "kinetic_energy": "Sr 79%, O 18%"}, {"frequency_cm-1": 149, "symmetry": "A1 (∥ c)", "relative_intensity": 0, "raman_active": true, "kinetic_energy": "O 46%, Sr 22%, V 22%"}, {"frequency_cm-1": 153, "symmetry": "B1 (∥ a)", "relative_intensity": 2, "raman_active": true, "kinetic_energy": "O 70%", "motion": "turns VO₄ groups"}, {"frequency_cm-1": 157, "symmetry": "B2 (∥ b)", "relative_intensity": 0, "raman_active": true, "kinetic_energy": "Bi 41%, O 34%, V 20%"}, {"frequency_cm-1": 165, "symmetry": "A2", "relative_intensity": null, "raman_active": true, "kinetic_energy": "Sr 42%, O 35%, V 23%"}, {"frequency_cm-1": 178, "symmetry": "B2 (∥ b)", "relative_intensity": 6, "raman_active": true, "kinetic_energy": "Sr 69%, Bi 16%"}, {"frequency_cm-1": 184, "symmetry": "B1 (∥ a)", "relative_intensity": 25, "raman_active": true, "kinetic_energy": "Sr 60%, O 24%"}, {"frequency_cm-1": 188, "symmetry": "B2 (∥ b)", "relative_intensity": 1, "raman_active": true, "kinetic_energy": "Sr 52%, O 27%, Bi 18%"}, {"frequency_cm-1": 200, "symmetry": "A1 (∥ c)", "relative_intensity": 0, "raman_active": true, "kinetic_energy": "Sr 75%, Bi 22%"}, {"frequency_cm-1": 207, "symmetry": "A1 (∥ c)", "relative_intensity": 11, "raman_active": true, "kinetic_energy": "O 60%, V 20%, Sr 20%"}, {"frequency_cm-1": 223, "symmetry": "A2", "relative_intensity": null, "raman_active": true, "kinetic_energy": "O 85%", "motion": "turns VO₄ groups"}, {"frequency_cm-1": 226, "symmetry": "B2 (∥ b)", "relative_intensity": 2, "raman_active": true, "kinetic_energy": "O 73%", "motion": "turns VO₄ groups"}, {"frequency_cm-1": 231, "symmetry": "B1 (∥ a)", "relative_intensity": 2, "raman_active": true, "kinetic_energy": "O 85%", "motion": "turns VO₄ groups"}, {"frequency_cm-1": 248, "symmetry": "B1 (∥ a)", "relative_intensity": 0, "raman_active": true, "kinetic_energy": "O 89%"}, {"frequency_cm-1": 252, "symmetry": "A1 (∥ c)", "relative_intensity": 43, "raman_active": true, "kinetic_energy": "O 93%", "motion": "stretches Bi–O"}, {"frequency_cm-1": 283, "symmetry": "A2", "relative_intensity": null, "raman_active": true, "kinetic_energy": "O 93%"}, {"frequency_cm-1": 290, "symmetry": "A1 (∥ c)", "relative_intensity": 73, "raman_active": true, "kinetic_energy": "O 93%"}, {"frequency_cm-1": 311, "symmetry": "A1 (∥ c)", "relative_intensity": 11, "raman_active": true, "kinetic_energy": "O 97%", "motion": "bends VO₄ groups"}, {"frequency_cm-1": 318, "symmetry": "B2 (∥ b)", "relative_intensity": 1, "raman_active": true, "kinetic_energy": "O 98%", "motion": "bends VO₄ groups"}, {"frequency_cm-1": 342, "symmetry": "A2", "relative_intensity": null, "raman_active": true, "kinetic_energy": "O 97%", "motion": "stretches Bi–O"}, {"frequency_cm-1": 346, "symmetry": "A1 (∥ c)", "relative_intensity": 0, "raman_active": true, "kinetic_energy": "O 80%, V 20%", "motion": "bends VO₄ groups"}, {"frequency_cm-1": 354, "symmetry": "B2 (∥ b)", "relative_intensity": 14, "raman_active": true, "kinetic_energy": "O 79%, V 19%", "motion": "bends VO₄ groups"}, {"frequency_cm-1": 362, "symmetry": "A2", "relative_intensity": null, "raman_active": true, "kinetic_energy": "O 98%", "motion": "bends VO₄ groups"}, {"frequency_cm-1": 363, "symmetry": "B1 (∥ a)", "relative_intensity": 26, "raman_active": true, "kinetic_energy": "O 87%"}, {"frequency_cm-1": 374, "symmetry": "B1 (∥ a)", "relative_intensity": 5, "raman_active": true, "kinetic_energy": "O 98%", "motion": "bends VO₄ groups"}, {"frequency_cm-1": 389, "symmetry": "A2", "relative_intensity": null, "raman_active": true, "kinetic_energy": "O 87%", "motion": "bends VO₄ groups"}, {"frequency_cm-1": 391, "symmetry": "B1 (∥ a)", "relative_intensity": 9, "raman_active": true, "kinetic_energy": "O 96%", "motion": "stretches Bi–O"}, {"frequency_cm-1": 393, "symmetry": "B2 (∥ b)", "relative_intensity": 12, "raman_active": true, "kinetic_energy": "O 91%"}, {"frequency_cm-1": 406, "symmetry": "A1 (∥ c)", "relative_intensity": 1, "raman_active": true, "kinetic_energy": "O 83%, V 17%", "motion": "bends VO₄ groups"}, {"frequency_cm-1": 447, "symmetry": "A2", "relative_intensity": null, "raman_active": true, "kinetic_energy": "O 99%", "motion": "stretches Bi–O"}, {"frequency_cm-1": 447, "symmetry": "B2 (∥ b)", "relative_intensity": 0, "raman_active": true, "kinetic_energy": "O 90%", "motion": "bends VO₄ groups"}, {"frequency_cm-1": 458, "symmetry": "B2 (∥ b)", "relative_intensity": 1, "raman_active": true, "kinetic_energy": "O 97%", "motion": "stretches Bi–O"}, {"frequency_cm-1": 459, "symmetry": "B1 (∥ a)", "relative_intensity": 11, "raman_active": true, "kinetic_energy": "O 90%"}, {"frequency_cm-1": 520, "symmetry": "A1 (∥ c)", "relative_intensity": 0, "raman_active": true, "kinetic_energy": "O 98%", "motion": "stretches Bi–O"}, {"frequency_cm-1": 548, "symmetry": "B2 (∥ b)", "relative_intensity": 13, "raman_active": true, "kinetic_energy": "O 96%", "motion": "stretches Bi–O"}, {"frequency_cm-1": 782, "symmetry": "B2 (∥ b)", "relative_intensity": 80, "raman_active": true, "kinetic_energy": "O 67%, V 33%", "motion": "stretches V–O antisymmetrically"}, {"frequency_cm-1": 798, "symmetry": "B1 (∥ a)", "relative_intensity": 82, "raman_active": true, "kinetic_energy": "O 65%, V 35%", "motion": "stretches V–O antisymmetrically"}, {"frequency_cm-1": 804, "symmetry": "A1 (∥ c)", "relative_intensity": 100, "raman_active": true, "kinetic_energy": "O 62%, V 38%", "motion": "stretches V–O antisymmetrically"}, {"frequency_cm-1": 817, "symmetry": "A1 (∥ c)", "relative_intensity": 9, "raman_active": true, "kinetic_energy": "O 68%, V 31%", "motion": "stretches V–O antisymmetrically"}, {"frequency_cm-1": 826, "symmetry": "B2 (∥ b)", "relative_intensity": 0, "raman_active": true, "kinetic_energy": "O 69%, V 30%", "motion": "stretches V–O antisymmetrically"}, {"frequency_cm-1": 843, "symmetry": "A2", "relative_intensity": null, "raman_active": true, "kinetic_energy": "O 67%, V 33%", "motion": "stretches V–O antisymmetrically"}, {"frequency_cm-1": 845, "symmetry": "A1 (∥ c)", "relative_intensity": 0, "raman_active": true, "kinetic_energy": "O 99%", "motion": "stretches V–O symmetrically"}, {"frequency_cm-1": 850, "symmetry": "B2 (∥ b)", "relative_intensity": 1, "raman_active": true, "kinetic_energy": "O 94%", "motion": "stretches V–O"}]}, "structure": {"cell": {"a": 9.411, "b": 12.299, "c": 5.716}, "sites": [["Sr", "8b", 0.1968, 0.1094, 0], ["Bi", "4a", 0, 0.4164, 0.0179], ["V", "4a", 0, 0.1846, 0.4513], ["O", "4a", 0, 0.0552, 0.336], ["O", "4a", 0, 0.1874, 0.7507], ["O", "8b", 0.1431, 0.4951, 0.7572], ["O", "8b", 0.1475, 0.2456, 0.3352]], "relaxed_in": "r²SCAN", "starting_structure": "a calculated one from the Open Quantum Materials Database"}, "ground_state": {"method": "r²SCAN", "program": "dft", "energy_above_hull_meV_per_atom": 0, "magnetic_order": "none"}, "notes_on_the_results": {"notes": ["The second strongest line, at 798 cm⁻¹, is 82% as strong as the strongest, so a small error could make them change places.", "The Born charges, as means over directions and each element's atoms, are 2.63 for Sr, 3.43 for Bi, 3.31 for V and −2.00 for O. A line's dipole needn't follow from the mean Born charges, since their principal values run from 2.50 to 5.09 for Bi and from −3.67 to −1.09 for O.", "The remaining notes are on the crystal's structure and ground state.", "Without spin–orbit coupling, a wide gap in r²SCAN of an oxide of Bi is typically within about 10% of the measured edge of absorption."]}, "run_times": {"this_property": ["r²SCAN DFPT Γ-point phonons, permittivity and Born charges with their ground state (20 atoms, 32 k-points, further k-points of its own for the field's response): 60 s on 16 vCPUs (AMD EPYC)."]}}